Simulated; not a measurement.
{"formula": "BaMg5As4", "space_group": "P-3m1", "property": "point defect", "of": {"defect": "As vacancy", "site": ["As", "2d", "1/3", "2/3", 0.3931]}, "method": {"name": "DD-RSH-CAM supercell at one k-point, with the atoms held where r²SCAN left them after a search in PBEsol, and corrected for its size", "program": "VASP 6.6.1, with our DFT code for the band gap and the permittivities, and pydefect 0.10.1 for the correction", "known_error": "Seven anion vacancies' levels were 0.2 eV from measured ones on average."}, "notes": ["The remaining notes are on the crystal's structure and ground state.", "The gap in r²SCAN is typically 20 to 30% too narrow, by our tests."], "caution": "Some of these results are doubtful; see the notes after them.", "values": {"host_band_gap_eV": 1.48, "stable_charges": [3, 2, 1, 0], "further_charges_may_be_stable": true, "transition_levels": [{"charges": "+3/+2", "above_valence_band_eV": 0.18, "below_conduction_band_eV": 1.3}, {"charges": "+2/+1", "above_valence_band_eV": 0.37, "below_conduction_band_eV": 1.12}, {"charges": "+1/0", "above_valence_band_eV": 1.47, "below_conduction_band_eV": 0.02, "kind": "shallow donor"}]}, "structure": {"cell": {"a": 4.373, "c": 14.499}, "sites": [["Ba", "1a", 0, 0, 0], ["Mg", "1b", 0, 0, 0.5], ["Mg", "2d", "1/3", "2/3", 0.2051], ["Mg", "2d", "1/3", "2/3", 0.6627], ["As", "2d", "1/3", "2/3", 0.3931], ["As", "2d", "1/3", "2/3", 0.8507]], "relaxed_in": "r²SCAN", "starting_structure": "a calculated one, made by putting other elements into a structure from the Materials Project or the Crystallography Open Database and relaxing it with the learned potential PET-OMat"}, "ground_state": {"method": "r²SCAN", "program": "our DFT code", "energy_above_hull_meV_per_atom": 27, "magnetic_order": "none"}, "notes_on_the_results": {"notes": ["Charges from +3 to +1 were calculated, in a supercell of 70 atoms whose images lie 11.6 Å apart. There, at one mean-value k-point, away from Γ, VASP relaxed seven defect structures with PBEsol, and then, with r²SCAN, the best at each charge that the defect held. A relaxation stops, often at its first step in the second functional, once it is predicted to gain under 4 meV more in the first or 8 meV in the second, and that gain is counted. One that runs out of steps may have up to 50 meV left. The size correction (after Kumagai and Oba) uses a static permittivity of 19.5 to 19.7 by axis. Of two sites it is on the one that is lowest at a charge of +3, by 0.16 eV in PBEsol. Its other charges were started only there, and on another site its levels may differ.", "VASP then ran DD-RSH-CAM on three of the defect's structures and on the perfect cell, with the atoms held. Those are the states that were stable in r²SCAN or might become so, and the hybrid hasn't tested any other charge. The valence-band top is the perfect cell's highest level, moved by r²SCAN's step from its k-point to the true top, and the gap of 1.5 eV is DD-RSH-CAM's by our DFT code. DD-RSH-CAM's share of exact exchange falls from 100% at short range to 12% at long range, which is the inverse of the crystal's electronic permittivity, and is half way between at 0.4 Å.", "As the Fermi level rises through the gap, the defect's charge goes from +3 to +2, then +1, then 0. (+3/+2) lies 0.18 eV above the valence-band top and 1.30 eV below the conduction-band bottom. (+2/+1) lies 0.37 eV above the valence-band top and 1.12 eV below the conduction-band bottom. (+1/0) is shallow: no supercell had that charge, and a hydrogen-like model with a calculated band mass of 0.44 free-electron masses binds it by roughly 0.016 eV. No negative state was found to be stable in the gap.", "Counting from the valence-band top, the study from r²SCAN's energies, in HSE06's gap of 1.4 eV, has (+3/+2) at 0.03 eV; (+2/+1) at 0.32 eV; (+1/0) shallow, about 0.016 eV from the conduction-band bottom by a hydrogen-like model. That puts (+3/+2) 1.35 eV and (+2/+1) 1.06 eV below HSE06's conduction-band bottom.", "At a charge of +3, its 7 nearest Mg (at first 2.65 to 2.96 Å away) move about 0.35 Å outwards. At a charge of +2, with one unpaired electron, its 7 nearest Mg (at first 2.65 to 2.96 Å away) move by 0.1 to 0.3 Å outwards. At a charge of +1, its 7 nearest Mg (at first 2.65 to 2.96 Å away) move by up to 0.3 Å outwards and 0.1 Å inwards.", "No run was made at a charge of 0, so a deeper state there isn't ruled out. No run was made at a negative charge, since the search stops where PBEsol shows no level of the defect's own for more electrons, so such a state isn't ruled out. That near the valence-band top, and at so high a charge, (+3/+2) may not lie in the gap at all, given the error of the correction for the cell's size. No search was made for a distortion that traps its electron on the host's atoms, and one so light is taken to stay free.", "A shallow level's depth isn't the hybrid's own, since the model takes its mass and permittivity from the study in r²SCAN. The charge +2 is stable by only 0.10 eV, which is within this method's error, so it may not be stable at all."]}, "run_times": {"this_property": ["Our DFT code, r²SCAN DFPT permittivity and Born charges with their ground state (10 atoms, 72 k-points, 300-point k-mesh for the density and further k-points of its own for the field's response): 36 s on 16 vCPUs (AMD EPYC).", "Our DFT code, RPA@r²SCAN dielectric matrix at one q-point with its ground state (10 atoms, 4 k-points, 1,002 empty bands, 150 eV screening cutoff): 27 s on 16 vCPUs (AMD EPYC).", "Our DFT code, DD-RSH-CAM single point (10 atoms, 72 k-points): 38 s on 16 vCPUs (Intel Xeon).", "Our DFT code, DD-RSH-CAM's screened stand-in single point with band energies (10 atoms, 72 k-points, bands at 1 k-point): 56 s on 16 vCPUs (AMD EPYC).", "Our DFT code, r²SCAN single point (10 atoms, 54 k-points): 6 s on 4 vCPUs (AMD EPYC).", "Our DFT code, HSE06 single point with band energies (10 atoms, 72 k-points, bands at 1 k-point): 47 s on 16 vCPUs (AMD EPYC).", "Our DFT code, r²SCAN single point with band energies (10 atoms, 98 k-points, bands at 4 k-points): 7 s on 4 vCPUs (AMD EPYC).", "Our DFT code, r²SCAN DFPT Γ-point phonons, permittivity and Born charges with their ground state (10 atoms, 72 k-points, 300-point k-mesh for the density and further k-points of its own for the field's response): 47 s on 16 vCPUs (AMD EPYC).", "pydefect, finite-size charge corrections, 13 runs: 2 to 5 s each on 4 vCPUs, summing to 38 s.", "Its runs, timed or not, include those on the perfect crystal, and the semilocal search for the defect's structures."]}}